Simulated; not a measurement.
{"formula": "YRuPd2B", "space_group": "P4/mmm", "property": "plasma frequency and Fermi velocity", "method": {"name": "r²SCAN", "program": "The DFT code and BoltzTraP2 26.3.1", "known_error": "In our tests on 28 metals, its plasma frequencies missed the measured ones by 13% in the median and were mostly too high, most of all in the magnets Fe and FeSn, at 1.7 and 2.6 times the measured."}, "notes": ["BoltzTraP2 interpolated the bands from 612 irreducible k-points. The sums over the Fermi surface are at 300 K, without spin–orbit coupling. The plasma frequency is Drude's, unscreened. All electrons are taken to have one mean free path λ, which isn't calculated. Correlations that make electrons heavier are left out."], "structure": {"cell": {"a": 4.252, "c": 4.178}, "sites": [["Y", "1a", 0, 0, 0], ["Ru", "1c", 0.5, 0.5, 0], ["Pd", "2e", 0, 0.5, 0.5], ["B", "1d", 0.5, 0.5, 0.5]], "relaxed_in": "r²SCAN", "starting_structure": "a calculated one from the Alexandria database"}, "values": {"plasma_frequency_eV": 2.29, "rms_fermi_velocity_1e5_m_per_s": 4.71, "resistivity_times_mean_free_path_1e-16_ohm_m2": 48.7, "lowest_plasma_frequency_eV": 2.19, "highest_plasma_frequency_eV": 2.47, "resistivity_times_mean_free_path_along_best_axis_1e-16_ohm_m2": 41.6, "resistivity_times_mean_free_path_along_worst_axis_1e-16_ohm_m2": 53.2}, "ground_state": {"method": "r²SCAN", "program": "dft", "energy_above_hull_meV_per_atom": 95, "magnetic_order": "none"}, "notes_on_the_results": {"notes": ["The plasma frequency is 2.19 eV in the ab plane and 2.47 along c, with a root mean square of 2.29. On their own k-mesh, these sums have 0.14 states per eV and atom at the Fermi level.", "The resistivity times λ is 53.2 × 10⁻¹⁶ Ω m² in the ab plane and 41.6 along c, with a harmonic mean of 48.7."]}, "run_times": {"this_property": ["r²SCAN single point with band energies, 4 runs (5 atoms, 588 k-points): from 9 s (bands at 252 k-points) to 21 s (bands at 320 k-points) on 4 vCPUs (Intel Xeon), summing to 60 s.", "r²SCAN single point with band energies (5 atoms, 588 k-points, bands at 612 k-points): 5 s on 16 vCPUs (Intel Xeon).", "BoltzTraP2, band interpolation and Boltzmann transport, 3 runs (5 atoms, 4 bands): from 5 s (252 irreducible k-points) to 8 s (612 irreducible k-points) on 4 vCPUs (AMD EPYC), summing to 19 s.", "Together these used 6.6 vCPU-minutes."]}}